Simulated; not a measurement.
{"material": "amorphous Dy₀.₆Si₀.₄O₁.₇ on SiGe₃", "family": "amorphous insulators on silicon, germanium and other cubic channels", "design": {"channel": "SiGe3", "host": "Dy", "guest": "Si", "share": 0.4, "nitrogen": 0}, "what": "one periodic stack of amorphous Dy₀.₆Si₀.₄O₁.₇ and SiGe₃(001), with two interfaces", "formula": "Dy28Ge64O96Si43", "method": "A stack is periodic, with two abrupt interfaces on SiGe₃(001), and has no native oxide, interlayer, hydrogen or fixed charge. The insulator has just enough extra anions to take the electrons of the faces' cut bonds. The channel is an unstrained, ordered cell of eight atoms, and not a random alloy. The insulator was melted and quenched between the faces by the learned potential PET-MAD, with every mass set to 25 u, under restraints that keep the channel whole, its back bonds free of anions, the anions apart and the film unpolarised. Then r²SCAN relaxed it for up to about eight steps at one k-point, with the channel's inner planes held, and lined up the two sides by the potentials at their atoms. The insulator's edges are medians over 6 cells of the glass alone, which PET-MAD quenched and r²SCAN relaxed. They are from PBE0 with 1/ε∞ of exact exchange, in one snapshot of PET-MAD's zero-point and 300 K vibrations. The channel's edges are HSE06's at r²SCAN's lattice, with the valence edge raised as spin–orbit coupling raises r²SCAN's. The code is our DFT code, but for the channel's lattice and spin–orbit shift and the glass's ε∞, which are VASP's.", "check_against_measurements": {"summary": "This method failed its check, against internal photoemission from one group on 12 channels and photoemission from seven groups on silicon. Between channels, a change in the insulator's conduction edge over the channel's valence edge was 0.68 eV off (root mean square), where 0.5 was allowed and predicting no change gives 0.70. A change of insulator was 0.69 eV off for electrons, against 0.64, and 0.87 for holes, against 0.92. Without silica, both were about twice as far off as predicting no change. Against internal photoemission, the conduction edges of insulators other than silica lay 0.5 eV too low on silicon, on average, and 0.5 eV too high on germanium. Barriers for holes were 0.7 eV too high on average, and Al₂O₃'s and HfO₂'s on silicon 0.9 to 2.3 eV too high. Nine of the alloy channels weren't compared, SiGe among them. The channel's gap, which the barrier for electrons subtracts, is unchecked, as are the density, the permittivity and the bonds.", "properties": {}}, "known_limit": "Where our DFT code holds a lanthanide's 4f shell in the core, it uses pslibrary's PAW files with an added f projector. That projector was set by agreement with VASP, so a repeat in VASP isn't wholly independent.", "caveats": ["The potential feels no long-range field, and it sets where the ions near the interface end up, and so the interface's dipole. Melting eight pairs again in r²SCAN moved their mean barriers by up to 0.7 eV, and the standard errors leave that out.", "A stack has a gap if r²SCAN gives it over 0.3 eV at its one k-point. The others are averaged in, and the mean is unsound if they are the majority.", "The learned potential treated Dy as Y. DFT has Dy with its 4f shell in the core, so the edges leave out any 4f levels.", "By our own rule, a cell is partly crystallised if its cations' strongest Bragg peak is over half a perfect crystal's. Glassy ones have 0.15 to 0.4 of it, and some lie between.", "The hybrid's gaps of these glasses can miss those of real films by about 2 eV either way. Silica's is 9.9 eV against a measured 8.9 (Afanas'ev and Stesmans, 2000)."], "this_stack": {"electron_barrier_ev": 3.493, "hole_barrier_ev": 2.611, "r2scan_gap_at_one_k_point_ev": 0.134}, "mean_of_all_stacks": {"electron_barrier_ev": 2.967, "hole_barrier_ev": 3.135, "percent_with_a_gap": 60.0}, "partly_crystallised": false, "strongest_bragg_peak_of_the_cations": 0.221, "mean_atom_of_the_channel_faces": {"bonds_to_insulator_anions": 2.0, "bonds_to_insulator_cations": 0.0, "bonds_along_the_face": 0.0, "share_with_under_four_bonds": 0.062}, "largest_force_left_ev_angstrom": 0.149, "quench_ps": 13.8, "structure_from_learned_potential": {"lattice_angstrom": [[11.229, 0.0, 0.0], [0.0, 11.229, 0.0], [0.0, 0.0, 32.725]], "sites_fractional": [["Ge", 0.064, 0.0314, 0.4265], ["Ge", 0.2617, 0.2503, 0.4087], ["Ge", 0.0289, 0.5027, 0.4349], ["Ge", 0.2348, 0.726, 0.4255], ["Ge", 0.5062, 0.0095, 0.426], ["Ge", 0.7351, 0.2206, 0.4195], ["Ge", 0.4817, 0.4536, 0.4314], ["Ge", 0.7495, 0.7379, 0.4452], ["Ge", 0.3849, 0.1104, 0.375], ["Ge", 0.3772, 0.6092, 0.3874], ["Ge", 0.8855, 0.1051, 0.3851], ["Ge", 0.8715, 0.6203, 0.3935], ["Si", 0.124, 0.3847, 0.3806], ["Si", 0.1345, 0.8719, 0.3827], ["Si", 0.629, 0.3741, 0.3832], ["Si", 0.6333, 0.8611, 0.3911], ["Si", 0.2472, 0.9935, 0.3396], ["Si", 0.2512, 0.5005, 0.3413], ["Si", 0.7469, 0.9883, 0.345], ["Si", 0.7529, 0.5024, 0.345], ["Ge", 0.9977, 0.2496, 0.3433], ["Ge", 0.9954, 0.7468, 0.346], ["Ge", 0.5061, 0.2539, 0.3402], ["Ge", 0.5021, 0.7482, 0.3465], ["Ge", 0.1264, 0.1236, 0.3002], ["Ge", 0.3736, 0.3764, 0.3002], ["Ge", 0.1264, 0.6236, 0.3002], ["Ge", 0.3736, 0.8764, 0.3002], ["Ge", 0.6264, 0.1236, 0.3002], ["Ge", 0.8736, 0.3764, 0.3002], ["Ge", 0.6264, 0.6236, 0.3002], ["Ge", 0.8736, 0.8764, 0.3002], ["Ge", 0.0014, 0.9986, 0.2564], ["Ge", 0.2486, 0.2514, 0.2564], ["Ge", 0.0014, 0.4986, 0.2564], ["Ge", 0.2486, 0.7514, 0.2564], ["Ge", 0.5014, 0.9986, 0.2564], ["Ge", 0.7486, 0.2514, 0.2564], ["Ge", 0.5014, 0.4986, 0.2564], ["Ge", 0.7486, 0.7514, 0.2564], ["Ge", 0.3736, 0.1236, 0.2135], ["Ge", 0.3736, 0.6236, 0.2135], ["Ge", 0.8736, 0.1236, 0.2135], ["Ge", 0.8736, 0.6236, 0.2135], ["Si", 0.1264, 0.3764, 0.2135], ["Si", 0.1264, 0.8764, 0.2135], ["Si", 0.6264, 0.3764, 0.2135], ["Si", 0.6264, 0.8764, 0.2135], ["Si", 0.2486, 0.9986, 0.1716], ["Si", 0.2486, 0.4986, 0.1716], ["Si", 0.7486, 0.9986, 0.1716], ["Si", 0.7486, 0.4986, 0.1716], ["Ge", 0.0014, 0.2514, 0.1716], ["Ge", 0.0014, 0.7514, 0.1716], ["Ge", 0.5014, 0.2514, 0.1716], ["Ge", 0.5014, 0.7514, 0.1716], ["Ge", 0.1264, 0.1236, 0.1287], ["Ge", 0.3736, 0.3764, 0.1287], ["Ge", 0.1264, 0.6236, 0.1287], ["Ge", 0.3736, 0.8764, 0.1287], ["Ge", 0.6264, 0.1236, 0.1287], ["Ge", 0.8736, 0.3764, 0.1287], ["Ge", 0.6264, 0.6236, 0.1287], ["Ge", 0.8736, 0.8764, 0.1287], ["Ge", 0.0006, 0.001, 0.0829], ["Ge", 0.2521, 0.2524, 0.0797], ["Ge", 0.0054, 0.5, 0.0819], ["Ge", 0.2424, 0.7589, 0.0853], ["Ge", 0.4973, 0.0056, 0.0843], ["Ge", 0.751, 0.2499, 0.0862], ["Ge", 0.4979, 0.5028, 0.0848], ["Ge", 0.7485, 0.7552, 0.0811], ["Ge", 0.3662, 0.1104, 0.0361], ["Ge", 0.3673, 0.6335, 0.044], ["Ge", 0.8711, 0.1252, 0.0406], ["Ge", 0.8733, 0.622, 0.038], ["Si", 0.1351, 0.3894, 0.0341], ["Si", 0.1289, 0.8862, 0.0388], ["Si", 0.631, 0.3789, 0.0463], ["Si", 0.6293, 0.8964, 0.0397], ["Si", 0.25, 0.9662, 0.9838], ["Si", 0.2344, 0.5493, 0.993], ["Si", 0.7254, 0.0385, 0.9937], ["Si", 0.7614, 0.4771, 0.0004], ["Ge", 0.9764, 0.2738, 0.9982], ["Ge", 0.0125, 0.7452, 0.9949], ["Ge", 0.5186, 0.2438, 0.0034], ["Ge", 0.4856, 0.7775, 0.0032], ["O", 0.8208, 0.1708, 0.5628], ["Dy", 0.5059, 0.3968, 0.6478], ["Si", 0.5978, 0.0022, 0.5554], ["Dy", 0.4499, 0.8551, 0.7099], ["O", 0.8257, 0.9552, 0.7752], ["O", 0.0887, 0.4687, 0.7918], ["O", 0.5931, 0.8806, 0.8744], ["O", 0.0473, 0.2321, 0.8449], ["Dy", 0.9376, 0.0257, 0.8228], ["Dy", 0.4896, 0.2171, 0.4932], ["O", 0.0323, 0.4203, 0.4806], ["O", 0.8053, 0.2462, 0.4646], ["O", 0.8854, 0.3725, 0.7162], ["O", 0.1124, 0.9463, 0.7954], ["O", 0.1267, 0.6406, 0.9789], ["Dy", 0.5575, 0.7231, 0.5879], ["O", 0.3787, 0.2545, 0.6347], ["O", 0.2975, 0.5054, 0.5395], ["O", 0.3219, 0.5546, 0.9538], ["O", 0.3071, 0.8874, 0.7595], ["O", 0.4451, 0.3096, 0.7114], ["O", 0.6495, 0.3683, 0.8975], ["O", 0.3403, 0.2305, 0.5315], ["O", 0.5432, 0.8612, 0.6407], ["Si", 0.7645, 0.7551, 0.696], ["O", 0.6412, 0.0764, 0.6598], ["Dy", 0.4187, 0.5559, 0.8171], ["O", 0.29, 0.2577, 0.8881], ["O", 0.8873, 0.6197, 0.8183], ["Dy", 0.7501, 0.4945, 0.855], ["O", 0.9816, 0.2004, 0.7654], ["O", 0.2574, 0.6722, 0.8159], ["Dy", 0.1324, 0.1632, 0.9102], ["O", 0.879, 0.1393, 0.6939], ["Si", 0.0829, 0.2952, 0.6268], ["O", 0.2282, 0.3437, 0.7294], ["Dy", 0.7187, 0.0177, 0.7234], ["O", 0.3643, 0.9182, 0.8873], ["O", 0.6499, 0.8109, 0.7228], ["O", 0.524, 0.2056, 0.7991], ["O", 0.3062, 0.3827, 0.823], ["O", 0.3077, 0.7595, 0.6846], ["O", 0.0547, 0.9877, 0.8893], ["O", 0.7304, 0.9563, 0.5692], ["O", 0.202, 0.0056, 0.5413], ["O", 0.5223, 0.0233, 0.746], ["Dy", 0.5196, 0.5042, 0.9383], ["Si", 0.2041, 0.5249, 0.6572], ["O", 0.1299, 0.6224, 0.445], ["O", 0.8407, 0.8771, 0.6886], ["O", 0.6969, 0.5411, 0.9635], ["Si", 0.2822, 0.3942, 0.8729], ["O", 0.9815, 0.2159, 0.9474], ["O", 0.5362, 0.1054, 0.8871], ["O", 0.1495, 0.3027, 0.582], ["O", 0.4409, 0.9945, 0.8218], ["Dy", 0.1969, 0.3556, 0.5206], ["O", 0.6578, 0.6044, 0.454], ["Dy", 0.3441, 0.8752, 0.52], ["O", 0.1367, 0.1668, 0.6441], ["O", 0.3646, 0.7234, 0.5649], ["O", 0.9593, 0.9826, 0.5417], ["O", 0.23, 0.5766, 0.6123], ["Dy", 0.7814, 0.2471, 0.9235], ["Si", 0.165, 0.7607, 0.6832], ["O", 0.6325, 0.4564, 0.7013], ["Si", 0.6496, 0.5333, 0.4999], ["Dy", 0.1617, 0.2822, 0.788], ["Dy", 0.2898, 0.1547, 0.5904], ["Dy", 0.8829, 0.3058, 0.518], ["Dy", 0.7865, 0.4851, 0.6678], ["O", 0.594, 0.444, 0.8177], ["O", 0.4777, 0.3359, 0.9635], ["O", 0.6097, 0.6252, 0.5339], ["Dy", 0.5081, 0.2824, 0.8611], ["O", 0.1451, 0.771, 0.8805], ["O", 0.8913, 0.3808, 0.8857], ["O", 0.3184, 0.1397, 0.7688], ["O", 0.1038, 0.8154, 0.7262], ["O", 0.1818, 0.8743, 0.9479], ["O", 0.1093, 0.8399, 0.6473], ["Dy", 0.005, 0.9832, 0.6707], ["O", 0.6891, 0.3658, 0.6276], ["O", 0.9696, 0.7987, 0.9386], ["O", 0.4249, 0.0237, 0.4712], ["O", 0.5106, 0.7136, 0.9543], ["O", 0.7624, 0.4546, 0.5113], ["O", 0.6495, 0.159, 0.9794], ["Dy", 0.0953, 0.5971, 0.8414], ["Dy", 0.9276, 0.5063, 0.7642], ["Dy", 0.7836, 0.8378, 0.9088], ["O", 0.5952, 0.719, 0.8125], ["O", 0.9004, 0.0332, 0.6178], ["O", 0.7388, 0.2126, 0.7474], ["Dy", 0.789, 0.1997, 0.6323], ["O", 0.365, 0.3326, 0.443], ["O", 0.1693, 0.4735, 0.8837], ["Si", 0.8776, 0.2333, 0.733], ["O", 0.8526, 0.8672, 0.8514], ["O", 0.5972, 0.1445, 0.4332], ["O", 0.5408, 0.4331, 0.4824], ["O", 0.847, 0.3689, 0.9817], ["Si", 0.3366, 0.5844, 0.5782], ["O", 0.155, 0.0356, 0.7169], ["O", 0.6066, 0.1096, 0.5244], ["O", 0.1223, 0.6188, 0.6824], ["O", 0.447, 0.6905, 0.8724], ["O", 0.4057, 0.0217, 0.668], ["O", 0.8306, 0.6632, 0.7302], ["O", 0.6859, 0.6716, 0.885], ["O", 0.3123, 0.7883, 0.4648], ["O", 0.7362, 0.6747, 0.6557], ["Si", 0.3496, 0.4171, 0.7227], ["Si", 0.4843, 0.984, 0.8709], ["Si", 0.8565, 0.0319, 0.5713], ["O", 0.056, 0.1865, 0.5151], ["Si", 0.1701, 0.9278, 0.7493], ["O", 0.8533, 0.3702, 0.8099], ["Dy", 0.2712, 0.8589, 0.827], ["O", 0.066, 0.9725, 0.4753], ["O", 0.53, 0.8817, 0.5417], ["O", 0.4138, 0.455, 0.8823], ["Dy", 0.296, 0.1695, 0.6947], ["Si", 0.4494, 0.0918, 0.7821], ["O", 0.3733, 0.8818, 0.9796], ["O", 0.3326, 0.4945, 0.6799], ["O", 0.4183, 0.4967, 0.7552], ["O", 0.2259, 0.0903, 0.9615], ["Dy", 0.3315, 0.7485, 0.9254], ["Dy", 0.5975, 0.3526, 0.7564], ["O", 0.1614, 0.1548, 0.4353], ["Si", 0.5778, 0.7385, 0.861], ["Si", 0.0751, 0.0443, 0.52], ["Dy", 0.7802, 0.7745, 0.7912], ["O", 0.4612, 0.5481, 0.6026], ["O", 0.833, 0.1721, 0.8597], ["O", 0.7747, 0.989, 0.9508], ["O", 0.1307, 0.4032, 0.6552], ["Si", 0.0807, 0.8629, 0.9122], ["O", 0.5087, 0.0529, 0.5935], ["Si", 0.5277, 0.0052, 0.6412], ["Si", 0.9124, 0.2907, 0.847], ["O", 0.9419, 0.3169, 0.6235]]}, "structure_after_r2scan": {"lattice_angstrom": [[11.229, 0.0, 0.0], [0.0, 11.229, 0.0], [0.0, 0.0, 32.725]], "sites_fractional": [["Ge", 0.06, 0.0321, 0.4291], ["Ge", 0.2555, 0.2493, 0.4117], ["Ge", 0.0251, 0.5029, 0.437], ["Ge", 0.2301, 0.7249, 0.4285], ["Ge", 0.5007, 0.0105, 0.4292], ["Ge", 0.7296, 0.2178, 0.4237], ["Ge", 0.4746, 0.4503, 0.433], ["Ge", 0.7464, 0.7379, 0.4514], ["Ge", 0.3809, 0.1109, 0.3766], ["Ge", 0.3745, 0.6107, 0.3893], ["Ge", 0.8817, 0.1081, 0.3868], ["Ge", 0.8656, 0.6259, 0.3935], ["Si", 0.1203, 0.384, 0.3813], ["Si", 0.1325, 0.8726, 0.3849], ["Si", 0.6268, 0.3722, 0.3857], ["Si", 0.6335, 0.8575, 0.3927], ["Si", 0.2457, 0.992, 0.3407], ["Si", 0.25, 0.5005, 0.3428], ["Si", 0.7458, 0.9881, 0.3463], ["Si", 0.7512, 0.5015, 0.3461], ["Ge", 0.9957, 0.2482, 0.3438], ["Ge", 0.9951, 0.7468, 0.3466], ["Ge", 0.505, 0.2528, 0.3417], ["Ge", 0.5015, 0.7483, 0.3472], ["Ge", 0.1264, 0.1236, 0.3002], ["Ge", 0.3736, 0.3764, 0.3002], ["Ge", 0.1264, 0.6236, 0.3002], ["Ge", 0.3736, 0.8764, 0.3002], ["Ge", 0.6264, 0.1236, 0.3002], ["Ge", 0.8736, 0.3764, 0.3002], ["Ge", 0.6264, 0.6236, 0.3002], ["Ge", 0.8736, 0.8764, 0.3002], ["Ge", 0.0014, 0.9986, 0.2564], ["Ge", 0.2486, 0.2514, 0.2564], ["Ge", 0.0014, 0.4986, 0.2564], ["Ge", 0.2486, 0.7514, 0.2564], ["Ge", 0.5014, 0.9986, 0.2564], ["Ge", 0.7486, 0.2514, 0.2564], ["Ge", 0.5014, 0.4986, 0.2564], ["Ge", 0.7486, 0.7514, 0.2564], ["Ge", 0.3736, 0.1236, 0.2135], ["Ge", 0.3736, 0.6236, 0.2135], ["Ge", 0.8736, 0.1236, 0.2135], ["Ge", 0.8736, 0.6236, 0.2135], ["Si", 0.1264, 0.3764, 0.2135], ["Si", 0.1264, 0.8764, 0.2135], ["Si", 0.6264, 0.3764, 0.2135], ["Si", 0.6264, 0.8764, 0.2135], ["Si", 0.2486, 0.9986, 0.1716], ["Si", 0.2486, 0.4986, 0.1716], ["Si", 0.7486, 0.9986, 0.1716], ["Si", 0.7486, 0.4986, 0.1716], ["Ge", 0.0014, 0.2514, 0.1716], ["Ge", 0.0014, 0.7514, 0.1716], ["Ge", 0.5014, 0.2514, 0.1716], ["Ge", 0.5014, 0.7514, 0.1716], ["Ge", 0.1264, 0.1236, 0.1287], ["Ge", 0.3736, 0.3764, 0.1287], ["Ge", 0.1264, 0.6236, 0.1287], ["Ge", 0.3736, 0.8764, 0.1287], ["Ge", 0.6264, 0.1236, 0.1287], ["Ge", 0.8736, 0.3764, 0.1287], ["Ge", 0.6264, 0.6236, 0.1287], ["Ge", 0.8736, 0.8764, 0.1287], ["Ge", 0.9977, 0.0023, 0.0845], ["Ge", 0.2491, 0.2525, 0.0809], ["Ge", 0.0029, 0.5019, 0.0826], ["Ge", 0.2406, 0.7589, 0.0864], ["Ge", 0.4949, 0.0071, 0.0851], ["Ge", 0.7496, 0.25, 0.0877], ["Ge", 0.4963, 0.5037, 0.0866], ["Ge", 0.7468, 0.7557, 0.0826], ["Ge", 0.361, 0.1104, 0.0374], ["Ge", 0.3649, 0.6304, 0.0458], ["Ge", 0.8664, 0.1236, 0.0421], ["Ge", 0.8655, 0.6203, 0.0393], ["Si", 0.13, 0.3866, 0.035], ["Si", 0.1233, 0.8854, 0.0411], ["Si", 0.6252, 0.3766, 0.0494], ["Si", 0.6253, 0.8937, 0.0412], ["Si", 0.2425, 0.964, 0.9876], ["Si", 0.2296, 0.547, 0.9964], ["Si", 0.7181, 0.0392, 0.9964], ["Si", 0.7523, 0.4733, 0.0038], ["Ge", 0.9686, 0.2732, 0.0007], ["Ge", 0.0075, 0.7435, 0.9993], ["Ge", 0.5108, 0.2467, 0.0072], ["Ge", 0.4789, 0.7767, 0.0063], ["O", 0.8158, 0.1708, 0.5667], ["Dy", 0.4951, 0.3922, 0.6504], ["Si", 0.5845, 0.0024, 0.5587], ["Dy", 0.44, 0.8494, 0.7126], ["O", 0.8116, 0.9501, 0.7789], ["O", 0.0785, 0.4611, 0.7958], ["O", 0.5844, 0.8736, 0.8774], ["O", 0.0376, 0.2284, 0.8484], ["Dy", 0.9272, 0.0232, 0.8237], ["Dy", 0.4786, 0.2179, 0.4958], ["O", 0.0231, 0.4186, 0.4825], ["O", 0.7969, 0.2301, 0.47], ["O", 0.8724, 0.3647, 0.7212], ["O", 0.1022, 0.9437, 0.7986], ["O", 0.1209, 0.6386, 0.9848], ["Dy", 0.5444, 0.7203, 0.5894], ["O", 0.3669, 0.2491, 0.638], ["O", 0.2822, 0.5013, 0.5449], ["O", 0.3133, 0.5531, 0.9566], ["O", 0.2961, 0.8824, 0.7632], ["O", 0.435, 0.3031, 0.7143], ["O", 0.6387, 0.3637, 0.9018], ["O", 0.3291, 0.2312, 0.5347], ["O", 0.5327, 0.8553, 0.644], ["Si", 0.7576, 0.7473, 0.701], ["O", 0.6287, 0.0704, 0.6631], ["Dy", 0.4118, 0.5474, 0.8213], ["O", 0.2819, 0.2462, 0.8905], ["O", 0.8801, 0.613, 0.8231], ["Dy", 0.7411, 0.4894, 0.858], ["O", 0.9663, 0.1899, 0.7699], ["O", 0.2528, 0.6663, 0.8226], ["Dy", 0.1207, 0.1586, 0.9127], ["O", 0.8653, 0.1313, 0.6975], ["Si", 0.0699, 0.2922, 0.6307], ["O", 0.2186, 0.3385, 0.7328], ["Dy", 0.7066, 0.0098, 0.7263], ["O", 0.3571, 0.9093, 0.8899], ["O", 0.6408, 0.8028, 0.7269], ["O", 0.5121, 0.1989, 0.802], ["O", 0.2939, 0.3752, 0.8256], ["O", 0.2949, 0.7531, 0.6897], ["O", 0.0462, 0.9824, 0.8939], ["O", 0.7181, 0.9592, 0.5727], ["O", 0.19, 0.0035, 0.5459], ["O", 0.5117, 0.0154, 0.7493], ["Dy", 0.5101, 0.5044, 0.9391], ["Si", 0.1952, 0.521, 0.6613], ["O", 0.126, 0.6202, 0.4483], ["O", 0.8313, 0.8709, 0.693], ["O", 0.6834, 0.5365, 0.9679], ["Si", 0.271, 0.3829, 0.8753], ["O", 0.9721, 0.2135, 0.9507], ["O", 0.5259, 0.0982, 0.8905], ["O", 0.1309, 0.3008, 0.585], ["O", 0.4297, 0.9883, 0.8246], ["Dy", 0.1838, 0.3533, 0.5236], ["O", 0.6535, 0.6044, 0.4571], ["Dy", 0.3327, 0.8756, 0.5229], ["O", 0.1257, 0.1635, 0.647], ["O", 0.3529, 0.7216, 0.568], ["O", 0.9471, 0.9799, 0.5429], ["O", 0.2198, 0.579, 0.6173], ["Dy", 0.7718, 0.2403, 0.926], ["Si", 0.1525, 0.7529, 0.6877], ["O", 0.6247, 0.4466, 0.7038], ["Si", 0.6409, 0.5312, 0.5019], ["Dy", 0.1514, 0.2736, 0.7904], ["Dy", 0.2752, 0.1537, 0.5925], ["Dy", 0.8749, 0.3042, 0.5202], ["Dy", 0.7795, 0.472, 0.6694], ["O", 0.585, 0.4339, 0.8218], ["O", 0.4644, 0.3417, 0.969], ["O", 0.6026, 0.6211, 0.537], ["Dy", 0.4995, 0.2755, 0.8638], ["O", 0.1344, 0.7634, 0.8852], ["O", 0.8797, 0.3748, 0.8893], ["O", 0.3064, 0.1334, 0.772], ["O", 0.0927, 0.8089, 0.7308], ["O", 0.1756, 0.8694, 0.9519], ["O", 0.0951, 0.8296, 0.6518], ["Dy", 0.9923, 0.9753, 0.6735], ["O", 0.6764, 0.356, 0.6304], ["O", 0.9615, 0.7974, 0.9441], ["O", 0.4187, 0.0234, 0.4747], ["O", 0.5031, 0.7122, 0.9582], ["O", 0.7524, 0.4504, 0.5136], ["O", 0.6393, 0.1585, 0.9839], ["Dy", 0.0872, 0.5876, 0.8453], ["Dy", 0.9179, 0.5011, 0.7678], ["Dy", 0.7789, 0.8392, 0.9113], ["O", 0.5891, 0.7051, 0.8177], ["O", 0.892, 0.0269, 0.6199], ["O", 0.7263, 0.2029, 0.7517], ["Dy", 0.7764, 0.191, 0.6354], ["O", 0.3585, 0.3326, 0.4455], ["O", 0.1575, 0.46, 0.8877], ["Si", 0.8641, 0.2248, 0.7367], ["O", 0.8475, 0.8644, 0.8542], ["O", 0.5912, 0.1438, 0.4375], ["O", 0.5308, 0.4342, 0.4847], ["O", 0.8384, 0.3657, 0.9854], ["Si", 0.3238, 0.5834, 0.5822], ["O", 0.1431, 0.0303, 0.7197], ["O", 0.5927, 0.1153, 0.5302], ["O", 0.112, 0.6103, 0.6881], ["O", 0.4486, 0.6728, 0.8799], ["O", 0.3952, 0.0151, 0.6723], ["O", 0.824, 0.6624, 0.7372], ["O", 0.6854, 0.6694, 0.8901], ["O", 0.3053, 0.7822, 0.4694], ["O", 0.7347, 0.6624, 0.6618], ["Si", 0.3407, 0.4106, 0.726], ["Si", 0.4758, 0.9773, 0.8729], ["Si", 0.8472, 0.0302, 0.5734], ["O", 0.0476, 0.1837, 0.5183], ["Si", 0.1598, 0.9234, 0.7522], ["O", 0.8432, 0.3658, 0.8136], ["Dy", 0.2585, 0.8547, 0.8299], ["O", 0.0645, 0.9703, 0.478], ["O", 0.5192, 0.8809, 0.5445], ["O", 0.4015, 0.4441, 0.8851], ["Dy", 0.2838, 0.1648, 0.6966], ["Si", 0.4378, 0.0855, 0.7846], ["O", 0.366, 0.8798, 0.9836], ["O", 0.324, 0.4905, 0.6839], ["O", 0.4095, 0.4869, 0.7595], ["O", 0.2121, 0.0869, 0.9652], ["Dy", 0.3253, 0.7457, 0.9285], ["Dy", 0.5875, 0.3451, 0.7591], ["O", 0.1573, 0.1558, 0.4397], ["Si", 0.5735, 0.7295, 0.8659], ["Si", 0.0657, 0.0416, 0.5225], ["Dy", 0.7717, 0.7681, 0.7953], ["O", 0.4491, 0.5474, 0.6063], ["O", 0.8238, 0.1666, 0.8633], ["O", 0.7674, 0.9955, 0.9526], ["O", 0.1256, 0.3974, 0.6585], ["Si", 0.0735, 0.8579, 0.9164], ["O", 0.4932, 0.0471, 0.5971], ["Si", 0.5152, 0.9992, 0.6443], ["Si", 0.9027, 0.2856, 0.8502], ["O", 0.9283, 0.3146, 0.6322]]}, "definitions": "The barrier for holes is the channel's valence edge less the insulator's, and that for electrons is the insulator's conduction edge less the channel's. By our own rule, the glass's valence edge passes over one filled level for every 20 anions, which in oxides usually puts it 0.2 to 0.7 eV under the highest, and with nitrogen can put it further. Its conduction edge passes over up to as many empty levels that are spread over fewer than ten atoms.", "run_times": ["r²SCAN and HSE06 on the channel's crystal in our DFT code (8 atoms): 227 s on 16 vCPUs (AMD EPYC).", "melt, quench and vibrations of the glass with PET-MAD, 6 runs (108 atoms): 1,056 to 2,107 s each on 4 vCPUs (AMD EPYC, Intel Xeon).", "r²SCAN relaxation of the glass in our DFT code, 6 runs (108 atoms): 201 to 553 s each on 16 vCPUs (AMD EPYC, Intel Xeon).", "levels of the glass in our DFT code, once with HSE06 and twice with dielectric-dependent PBE0, 6 runs (108 atoms): 202 to 467 s each on 16 vCPUs (AMD EPYC, Intel Xeon).", "melt and quench of the insulator on the channel with PET-MAD, 10 runs (231 atoms): 1,111 to 1,419 s each on 16 vCPUs (AMD EPYC, Intel Xeon).", "r²SCAN relaxation of the stack in our DFT code, 10 runs (231 atoms): 155 to 488 s each on 16 vCPUs (AMD EPYC, Intel Xeon)."]}